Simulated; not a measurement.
{"material": "amorphous Al₀.₈Zr₀.₂O₁.₆ on Si", "family": "amorphous insulators on silicon, germanium and other cubic channels", "design": {"channel": "Si", "host": "Al", "guest": "Zr", "share": 0.2, "nitrogen": 0}, "what": "one cell of amorphous Al₀.₈Zr₀.₂O₁.₆", "formula": "Al36Zr9O72", "method": "Quenched from the melt with the learned potential PET-MAD, which also gave the vibrations, and relaxed with its cell in r²SCAN (our DFT code). The gap with vibrations is from one snapshot, so its difference from the gap at rest is noisy. A gap is at Γ. It passes over one filled level for every 20 anions, and up to as many empty ones that are spread over fewer than ten atoms. Our DFT code is version 0.2.0, and VASP is version 6.6.1, in our patched build r10. PET-MAD gives forces in two ways, as the gradient of its energy and by a quicker direct prediction, which needn't agree with it. This cell was quenched with the gradient, and the glasses in the method's own check against measurements with the direct forces. The optical permittivity is from r²SCAN in VASP.", "check_against_measurements": {"summary": "This method failed its check, against internal photoemission from one group on 12 channels and photoemission from seven groups on silicon. Between channels, a change in the insulator's conduction edge over the channel's valence edge was 0.68 eV off (root mean square), where 0.5 was allowed and predicting no change gives 0.70. A change of insulator was 0.69 eV off for electrons, against 0.64, and 0.87 for holes, against 0.92. Without silica, both were about twice as far off as predicting no change. Against internal photoemission, the conduction edges of insulators other than silica lay 0.5 eV too low on silicon, on average, and 0.5 eV too high on germanium. Barriers for holes were 0.7 eV too high on average, and Al₂O₃'s and HfO₂'s on silicon 0.9 to 2.3 eV too high. Nine of the alloy channels weren't compared, SiGe among them. The channel's gap, which the barrier for electrons subtracts, is unchecked, as are the density, the permittivity and the bonds.", "properties": {}}, "caveats": ["By our own rule, a cell is partly crystallised if its cations' strongest Bragg peak is over half a perfect crystal's. Glassy ones have 0.15 to 0.4 of it, and some lie between.", "The hybrid's gaps of these glasses can miss those of real films by about 2 eV either way. Silica's is 9.9 eV against a measured 8.9 (Afanas'ev and Stesmans, 2000)."], "quench_ps": 13.8, "partly_crystallised": false, "density_g_cm3": 3.542, "optical_permittivity_zz": 3.012, "gap_ev": {"r2scan": 4.584, "hse06": 5.661, "dielectric_dependent_pbe0": 7.206, "dielectric_dependent_pbe0_with_vibrations": 6.779}, "cations": {"Al": {"anions_around": 4.5, "median_bond_angstrom": 1.811}, "Zr": {"anions_around": 6.222, "median_bond_angstrom": 2.114}}, "largest_force_left_ev_angstrom": 0.052, "structure_from_learned_potential": {"lattice_angstrom": [[11.137, 0.0, 0.0], [0.0, 11.137, 0.0], [0.0, 0.0, 11.137]], "sites_fractional": [["O", 0.1792, 0.8226, 0.1092], ["Al", 0.9569, 0.2987, 0.8434], ["O", 0.238, 0.8505, 0.4689], ["O", 0.5404, 0.8856, 0.1596], ["Al", 0.8185, 0.5878, 0.2018], ["O", 0.2988, 0.6555, 0.6286], ["Zr", 0.3349, 0.4749, 0.6759], ["Zr", 0.7028, 0.2184, 0.9643], ["Al", 0.501, 0.5672, 0.4018], ["O", 0.9848, 0.9254, 0.1813], ["O", 0.3578, 0.7998, 0.245], ["Al", 0.0323, 0.0483, 0.7756], ["O", 0.5807, 0.4178, 0.3475], ["Al", 0.5644, 0.4438, 0.1844], ["O", 0.9922, 0.7624, 0.9551], ["O", 0.2621, 0.4402, 0.8269], ["Al", 0.2824, 0.9711, 0.8251], ["Al", 0.366, 0.7945, 0.5551], ["O", 0.9468, 0.1407, 0.3124], ["Zr", 0.8234, 0.752, 0.9859], ["O", 0.9882, 0.6985, 0.3133], ["O", 0.3796, 0.8986, 0.9287], ["O", 0.7708, 0.9934, 0.2268], ["O", 0.3465, 0.1035, 0.7619], ["O", 0.3896, 0.7011, 0.0458], ["Al", 0.5809, 0.868, 0.7192], ["O", 0.8756, 0.4871, 0.5465], ["O", 0.0409, 0.3778, 0.2055], ["Al", 0.9128, 0.7804, 0.6592], ["O", 0.7399, 0.903, 0.9908], ["O", 0.006, 0.8992, 0.4266], ["Al", 0.6239, 0.6277, 0.7784], ["O", 0.3766, 0.4832, 0.4665], ["O", 0.2832, 0.8696, 0.7004], ["O", 0.3058, 0.2471, 0.9825], ["O", 0.4835, 0.904, 0.5974], ["O", 0.1341, 0.9842, 0.8763], ["Al", 0.6605, 0.2098, 0.509], ["Al", 0.1441, 0.9839, 0.1271], ["O", 0.232, 0.3537, 0.355], ["O", 0.8098, 0.742, 0.1709], ["Zr", 0.403, 0.1705, 0.0992], ["Al", 0.3095, 0.0325, 0.3511], ["Al", 0.0394, 0.4668, 0.0759], ["O", 0.3103, 0.0133, 0.105], ["Al", 0.8663, 0.5186, 0.7037], ["Al", 0.7985, 0.0477, 0.7041], ["Zr", 0.1448, 0.7976, 0.3047], ["O", 0.6688, 0.9874, 0.7648], ["O", 0.8279, 0.1466, 0.0588], ["O", 0.1084, 0.0468, 0.6287], ["O", 0.6734, 0.7476, 0.6629], ["Al", 0.8902, 0.1933, 0.4478], ["O", 0.1179, 0.2178, 0.7914], ["O", 0.8552, 0.7295, 0.51], ["Al", 0.3865, 0.8687, 0.0963], ["Al", 0.9372, 0.5989, 0.4347], ["O", 0.4502, 0.3287, 0.188], ["O", 0.6421, 0.5788, 0.4804], ["O", 0.5038, 0.5147, 0.7414], ["O", 0.8945, 0.6614, 0.7551], ["Al", 0.7247, 0.4391, 0.4444], ["Al", 0.7451, 0.4797, 0.0015], ["O", 0.5121, 0.7461, 0.8074], ["Al", 0.1962, 0.3178, 0.8981], ["Al", 0.1089, 0.9107, 0.5458], ["O", 0.0252, 0.2633, 0.4894], ["O", 0.8293, 0.5254, 0.3412], ["O", 0.0704, 0.7808, 0.6352], ["O", 0.6716, 0.8189, 0.3784], ["Zr", 0.8615, 0.8554, 0.3118], ["O", 0.6322, 0.3622, 0.044], ["Zr", 0.4191, 0.3075, 0.3657], ["O", 0.7187, 0.4993, 0.7397], ["Al", 0.6912, 0.724, 0.5055], ["Al", 0.0304, 0.4028, 0.5677], ["O", 0.0559, 0.3602, 0.9582], ["O", 0.6825, 0.5393, 0.1459], ["O", 0.5369, 0.1763, 0.4087], ["O", 0.2275, 0.7063, 0.867], ["O", 0.7011, 0.6199, 0.924], ["Al", 0.2209, 0.5028, 0.4044], ["O", 0.4506, 0.9669, 0.3733], ["Al", 0.4776, 0.0456, 0.5088], ["Al", 0.4785, 0.1837, 0.729], ["O", 0.8917, 0.5334, 0.068], ["Al", 0.1961, 0.74, 0.7175], ["O", 0.7957, 0.1163, 0.5568], ["Al", 0.1318, 0.7145, 0.9996], ["O", 0.1883, 0.3757, 0.6032], ["O", 0.6394, 0.3543, 0.5704], ["O", 0.3948, 0.2965, 0.6519], ["O", 0.4641, 0.7233, 0.4412], ["Al", 0.6069, 0.3946, 0.7151], ["O", 0.3172, 0.1704, 0.2702], ["O", 0.5885, 0.2646, 0.8082], ["Al", 0.3393, 0.6481, 0.1879], ["O", 0.9721, 0.4014, 0.722], ["O", 0.575, 0.106, 0.0534], ["O", 0.9101, 0.9337, 0.7098], ["O", 0.5642, 0.1239, 0.614], ["Zr", 0.2243, 0.1993, 0.6337], ["O", 0.771, 0.2862, 0.4114], ["O", 0.4612, 0.565, 0.2405], ["Al", 0.5114, 0.8322, 0.3166], ["O", 0.0762, 0.1293, 0.1243], ["O", 0.1496, 0.5775, 0.0719], ["Al", 0.9131, 0.0731, 0.1697], ["O", 0.8178, 0.3583, 0.9097], ["O", 0.3193, 0.1065, 0.4978], ["O", 0.8966, 0.1466, 0.7973], ["Al", 0.3831, 0.7435, 0.8967], ["O", 0.1779, 0.9827, 0.2897], ["Zr", 0.1046, 0.2377, 0.2746], ["Al", 0.6623, 0.9739, 0.1083], ["O", 0.0799, 0.5302, 0.475], ["O", 0.2283, 0.6231, 0.3028]]}, "structure_after_r2scan": {"lattice_angstrom": [[10.819, 0.033, -0.106], [0.033, 11.217, 0.016], [-0.106, 0.016, 11.376]], "sites_fractional": [["O", 0.1834, 0.8284, 0.1021], ["Al", 0.9644, 0.297, 0.8411], ["O", 0.2322, 0.8459, 0.471], ["O", 0.5341, 0.8882, 0.1647], ["Al", 0.8222, 0.584, 0.2043], ["O", 0.2975, 0.6555, 0.628], ["Zr", 0.334, 0.4757, 0.673], ["Zr", 0.7058, 0.2191, 0.9648], ["Al", 0.4981, 0.5686, 0.3964], ["O", 0.986, 0.9232, 0.1859], ["O", 0.3516, 0.7926, 0.2438], ["Al", 0.0235, 0.0369, 0.7706], ["O", 0.5831, 0.4202, 0.3438], ["Al", 0.5635, 0.4441, 0.1823], ["O", 0.9859, 0.7571, 0.959], ["O", 0.2646, 0.4519, 0.8236], ["Al", 0.2843, 0.969, 0.8227], ["Al", 0.365, 0.7922, 0.5557], ["O", 0.9441, 0.1465, 0.3096], ["Zr", 0.8158, 0.7499, 0.0005], ["O", 0.9902, 0.7053, 0.3258], ["O", 0.3797, 0.8985, 0.9315], ["O", 0.767, 0.994, 0.2276], ["O", 0.3509, 0.0975, 0.759], ["O", 0.3909, 0.7029, 0.0461], ["Al", 0.5804, 0.8653, 0.721], ["O", 0.8734, 0.485, 0.5451], ["O", 0.0484, 0.3823, 0.1974], ["Al", 0.9065, 0.7784, 0.6593], ["O", 0.7286, 0.8987, 0.9962], ["O", 0.9927, 0.9149, 0.4305], ["Al", 0.6277, 0.6245, 0.7787], ["O", 0.3775, 0.4841, 0.4654], ["O", 0.2895, 0.8664, 0.7018], ["O", 0.3177, 0.2509, 0.9731], ["O", 0.4877, 0.9003, 0.5937], ["O", 0.1322, 0.9811, 0.8689], ["Al", 0.66, 0.2126, 0.5093], ["Al", 0.1433, 0.9849, 0.1326], ["O", 0.2301, 0.3565, 0.3566], ["O", 0.8092, 0.7383, 0.1795], ["Zr", 0.402, 0.1718, 0.0984], ["Al", 0.3095, 0.0429, 0.3509], ["Al", 0.0511, 0.4716, 0.0723], ["O", 0.3096, 0.0162, 0.1072], ["Al", 0.8712, 0.5156, 0.6999], ["Al", 0.7889, 0.0503, 0.7021], ["Zr", 0.1494, 0.7994, 0.3065], ["O", 0.66, 0.9895, 0.7684], ["O", 0.8297, 0.1376, 0.0565], ["O", 0.1041, 0.0462, 0.6312], ["O", 0.6783, 0.7471, 0.6642], ["Al", 0.8924, 0.1872, 0.4479], ["O", 0.1239, 0.2254, 0.7918], ["O", 0.8522, 0.7286, 0.511], ["Al", 0.3772, 0.8666, 0.0971], ["Al", 0.9364, 0.6019, 0.439], ["O", 0.4497, 0.3277, 0.1865], ["O", 0.6414, 0.5787, 0.4787], ["O", 0.506, 0.5141, 0.7405], ["O", 0.9115, 0.6538, 0.7461], ["Al", 0.7276, 0.4395, 0.4461], ["Al", 0.7494, 0.4773, 0.0024], ["O", 0.5153, 0.7444, 0.8081], ["Al", 0.2062, 0.3262, 0.8912], ["Al", 0.103, 0.9143, 0.5445], ["O", 0.0294, 0.2579, 0.4921], ["O", 0.8326, 0.5247, 0.3419], ["O", 0.0679, 0.7884, 0.6343], ["O", 0.6685, 0.8202, 0.3802], ["Zr", 0.8561, 0.8562, 0.318], ["O", 0.6335, 0.3617, 0.044], ["Zr", 0.4197, 0.3123, 0.3615], ["O", 0.7232, 0.4964, 0.7411], ["Al", 0.6832, 0.7248, 0.5062], ["Al", 0.0291, 0.3988, 0.5653], ["O", 0.0656, 0.3697, 0.9543], ["O", 0.6836, 0.5384, 0.1425], ["O", 0.533, 0.1776, 0.4099], ["O", 0.2265, 0.709, 0.8654], ["O", 0.7052, 0.6163, 0.923], ["Al", 0.2192, 0.5046, 0.4029], ["O", 0.448, 0.967, 0.3756], ["Al", 0.4766, 0.043, 0.5101], ["Al", 0.4849, 0.1781, 0.7299], ["O", 0.8982, 0.5364, 0.0714], ["Al", 0.1954, 0.741, 0.7172], ["O", 0.7956, 0.1143, 0.5556], ["Al", 0.135, 0.7199, 0.9963], ["O", 0.1897, 0.3734, 0.6036], ["O", 0.6376, 0.3557, 0.5696], ["O", 0.3972, 0.2954, 0.6618], ["O", 0.4627, 0.7233, 0.4406], ["Al", 0.6087, 0.3925, 0.7131], ["O", 0.3112, 0.1759, 0.2684], ["O", 0.5999, 0.261, 0.8041], ["Al", 0.3244, 0.6402, 0.177], ["O", 0.9717, 0.3938, 0.7173], ["O", 0.574, 0.1084, 0.0546], ["O", 0.8998, 0.9314, 0.7091], ["O", 0.5662, 0.1238, 0.6111], ["Zr", 0.2226, 0.1981, 0.6358], ["O", 0.7729, 0.2865, 0.4157], ["O", 0.4535, 0.5614, 0.2374], ["Al", 0.5046, 0.8328, 0.3161], ["O", 0.0754, 0.1292, 0.1287], ["O", 0.1672, 0.5852, 0.0765], ["Al", 0.9115, 0.0703, 0.1736], ["O", 0.8248, 0.3555, 0.9152], ["O", 0.3146, 0.1052, 0.498], ["O", 0.8951, 0.1453, 0.7936], ["Al", 0.3873, 0.7451, 0.8998], ["O", 0.1806, 0.9807, 0.2913], ["Zr", 0.1038, 0.2413, 0.2721], ["Al", 0.6561, 0.975, 0.1101], ["O", 0.0804, 0.5285, 0.4782], ["O", 0.2226, 0.6221, 0.3027]]}, "run_times": ["r²SCAN and HSE06 on the channel's crystal in our DFT code (8 atoms): 26 s on 16 vCPUs (Intel Xeon).", "melt and quench of the insulator on the channel with PET-MAD, 10 runs (234 atoms): 627 to 1,438 s each on 16 vCPUs (AMD EPYC, Intel Xeon).", "r²SCAN relaxation of the stack in our DFT code, 10 runs (234 atoms): 113 to 273 s each on 16 vCPUs (AMD EPYC, Intel Xeon).", "melt, quench and vibrations of the glass with PET-MAD, on its energy's gradient, 6 runs (117 atoms): 4,792 to 5,523 s each on 4 vCPUs (AMD EPYC).", "r²SCAN relaxation of the glass in our DFT code, 6 runs (117 atoms): 91 to 323 s each on 16 vCPUs (AMD EPYC, Intel Xeon).", "levels of the glass in our DFT code, once with HSE06 and twice with dielectric-dependent PBE0, 6 runs (117 atoms): 148 to 467 s each on 16 vCPUs (AMD EPYC, Intel Xeon)."]}